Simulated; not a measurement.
{"formula": "LaYZnGa", "space_group": "F-43m", "property": "relaxed structure and formation energy", "method": {"name": "r²SCAN", "program": "dft", "known_error": "On alloys and other crystals with few anions or none in our tests, it missed measured formation enthalpies by 0.05 eV per atom and volumes by 1.5% on average. Its competing phases and elements may have used any of our builds. Put on one zero, their energies agreed within 0.13 meV per atom in nine of ten, but about one magnetic run in fifty ended in another state."}, "notes": ["A learned potential took the relaxation's first steps, and DFT finished it. No distortion of lower symmetry was looked for, except any that an order of spins or orbitals brings, so the crystal may be unstable against one.", "The hull is built from a list of measured and predicted phases of these elements, in the same method. Most of those were relaxed by a learned potential and then loosely by DFT, which in a few left the potential's cell as it was.", "In our tests the cohesive energies of 22 transition metals missed by 0.4 eV per atom on average, and a compound carries its elements' errors in proportion.", "The states at the Fermi level are averaged over about 0.1 eV.", "Our list of phases has no other structure of this formula, so none was compared."], "values": {"formation_energy_eV_per_atom": -0.504, "energy_above_hull_meV_per_atom": 48, "cohesive_energy_eV_per_atom": 3.59, "band_gap_eV": 0.0, "states_at_fermi_level_per_eV_per_atom": 0.74, "unenhanced_sommerfeld_coefficient_mJ_per_K2_per_mol_of_atoms": 1.75, "density_g_per_cm3": 6.08, "volume_Å3_per_atom": 24.78, "magnetic_order": "none", "dimensions_of_bonding": 3, "is_polar": false, "nearest_neighbours_Å": {"La–Ga": 3.18, "La–Zn": 3.18, "Y–Zn": 3.18}, "neighbours": {"La": "4 Zn at 3.18 Å, 4 Ga at 3.18 Å and 6 Y at 3.67 Å", "Y": "4 Zn at 3.18 Å, 4 Ga at 3.18 Å and 6 La at 3.67 Å", "Zn": "4 Y at 3.18 Å and 4 La at 3.18 Å", "Ga": "4 La at 3.18 Å and 4 Y at 3.18 Å"}, "shortest_distances_of_other_pairs_Å": {"Zn–Ga": 3.67}, "lowest_mixture_of_other_formulas": [{"formula": "La2Y3Ga4", "space_group": "P2_1/c", "share_of_atoms": 0.562, "formation_energy_eV_per_atom": -0.686, "structure_is_from": "Alexandria"}, {"formula": "LaZn", "space_group": "Pm-3m", "share_of_atoms": 0.25, "formation_energy_eV_per_atom": -0.329, "structure_is_from": "the Materials Project"}, {"formula": "YZn2", "space_group": "Imma", "share_of_atoms": 0.188, "formation_energy_eV_per_atom": -0.453, "structure_is_by_analogy": true}], "energy_above_that_mixture_meV_per_atom": 48}, "structure": {"cell": {"a": 7.347}, "sites": [["La", "4a", 0, 0, 0], ["Y", "4b", 0.5, 0.5, 0.5], ["Zn", "4c", 0.25, 0.25, 0.25], ["Ga", "4d", 0.75, 0.75, 0.75]], "relaxed_in": "r²SCAN", "before_relaxation": {"source": "a calculated one from the Alexandria database", "space_group": "F-43m", "cell": {"a": 7.367}, "sites": [["La", "4a", 0, 0, 0], ["Y", "4b", 0.5, 0.5, 0.5], ["Zn", "4c", 0.25, 0.25, 0.25], ["Ga", "4d", 0.75, 0.75, 0.75]]}}, "notes_on_the_results": {"notes": ["The formation energy is relative to double hcp La, hcp Y (ferromagnetic in r²SCAN, unlike the real metal; the moments lower that metal by about 40 meV per Y atom), hcp Zn and α-Ga.", "No lower state came from starting with parallel or opposed spins."]}, "run_times": {"relaxation_and_ground_state": ["The learned potential PET-MAD, first guess at the structure, which DFT may not use (4 atoms): 11 s on 4 vCPUs (AMD EPYC).", "r²SCAN single point, 14 runs: from 5 s (4 atoms, 7×7×7 k-mesh, light settings) to 26 s (8 atoms, 216 k-points, spin-polarised, light settings) on 4 vCPUs (AMD EPYC), summing to 3.1 min.", "r²SCAN relaxation, 2 runs (4 atoms): 7 s (7×7×7 k-mesh, 3 steps) and 22 s (13×13×13 k-mesh, 4 steps) on 4 vCPUs (AMD EPYC).", "r²SCAN single point with band energies (4 atoms, 432 k-points, bands at 96 k-points): 8 s on 4 vCPUs (AMD EPYC).", "Together these used 15 vCPU-minutes."]}}